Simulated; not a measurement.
{"material": "amorphous SiO₂/largely crystalline HfO₂ with an oxide layer of 75% Pb and 25% Sr", "family": "dipole layers between amorphous silica and largely crystalline hafnia", "design": {"dopant": "Pb", "codopant": "Sr", "share": 25}, "added_cations_1e14_per_cm2": {"Pb": 5.44, "Sr": 1.81}, "method": "Learned potentials made this structure. NEP89 quenched the two films, and PET-MAD relaxed them, and then, with every mass set to 25 u, melted the middle of the stack at 5000 K, held it at 3200 K for 4.5 ps, cooled it to 1400 K in 9 ps and then to 100 K, and relaxed it. r²SCAN at 500 eV (PAW, Γ point, dipole correction) then relaxed it for up to 12 steps, towards 0.12 eV/Å. Atoms tagged 0 stayed where the potentials put them, and those tagged 2 moved as one body. The undoped stacks' and crystalline oxides' values were calculated beforehand in the DFT code, with the same PAW files. A threshold shift is the vacuum step of a blank, which is the same stack with a layer of HfO₂, less this stack's.", "check_against_measurements": "This method missed its check: for six elements, differences between mean shifts were 0.32 V off, where 0.25 was allowed and predicting no change gives 0.44. That supports a large change's direction, and not its size. The other quantities are unchecked. No measured shift was compared for Pb. Measured with Sr alone, in other stacks: the most negative of five caps of unknown dose (Kirsch et al., Applied Physics Letters, 2008), whose shifts were 0.25 to 0.6 V in size (Sivasubramani et al., VLSI Symposium 2007).", "limits": "There is no silicon channel, gate metal or fixed charge, and the layer was put at the interface by hand. The potentials have no explicit long-range electrostatics. PET-MAD's energies favour large dipoles more than r²SCAN's do, so it probably exaggerates differences between layers. The slab's free faces can set its gap. The melt's height is fixed by an assumed volume for each oxide, which the added thickness mostly repeats.", "note": "This is one small glass. Its step scatters from glass to glass by 0.6 to 1.2 V, depending on the layer, so only the mean of many is a prediction. A state's shares are as the DFT code divides it among the atoms, and another division would give other shares.", "zero_of_the_shifts": "The blank only adds HfO₂ to HfO₂, which should shift nothing, yet its vacuum step lies 0.26 ± 0.05 V from that of the stack with no layer, for an unknown cause. So the zero of these shifts is unsure by about that much, and those from the blank were mostly more negative than the measured ones.", "threshold_shift_of_all_cells_V": {"mean": -1.01, "standard_error": 0.082, "cells": 128, "mean_from_the_stack_with_no_layer": -0.745}, "r2SCAN": {"vacuum_step_hafnia_less_silica_eV": 0.785, "slab_gap_eV": 2.788, "highest_filled_state_shares": {"O": 0.95, "Si": 0.0, "Hf": 0.05, "Pb": 0.0, "Sr": 0.0}, "lowest_empty_state_shares": {"O": 0.45, "Si": 0.05, "Hf": 0.0, "Pb": 0.5, "Sr": 0.0}, "threshold_shift_V": -2.729, "largest_force_left_eV_per_angstrom": 0.07, "dopants": {"Pb": {"effective_coordination_number": 3.79, "oxygen_bond_angstrom": 2.409, "share_of_its_oxygens_on_Si": 0.5, "share_of_its_oxygens_on_Hf": 0.58}, "Sr": {"effective_coordination_number": 4.27, "oxygen_bond_angstrom": 2.458, "share_of_its_oxygens_on_Si": 0.9, "share_of_its_oxygens_on_Hf": 0.3}}, "Si_O_Si_bridges": 41, "oxygens_on_one_Si": 14, "O_O_bonds": 0}, "structure_from_the_learned_potentials": {"cell_angstrom": [10.5, 10.5, 30.0], "elements": "O O O O O Si Si O Si Si Si Si O O O O O O Si O O O Si O Si Si O Si Si O O O O O O Si O O O O Si O O O O Si Si Si O O O Si Si Si O O O O O O O Si O O O Si O O Si Si O O Hf Hf O Hf Hf O Hf O O O O O Hf O O O O Hf O O Hf Hf Hf Hf Hf O Hf O O Hf Hf O O O O O O O O Hf O O Hf O Hf O O O O O Hf O O Hf O O O O O Hf O O O O Hf O Hf O O O Hf O Pb Pb Pb O Sr Pb O O O Pb Pb O O Sr O O", "tags": "1110001010101101001111000100110001011100111010110101001111011100011100002121211222111211111221211111222121112222222222212111111221222111211212221111111111111111", "positions_angstrom": [[7.309, 0.51, 10.118], [1.11, 8.011, 9.606], [8.35, 7.168, 12.312], [3.056, 2.138, 5.482], [9.836, 2.84, 7.775], [6.588, 8.017, 8.732], [7.643, 3.536, 12.275], [6.633, 6.939, 7.528], [2.695, 8.224, 9.445], [5.746, 5.693, 7.04], [3.81, 3.07, 15.435], [9.728, 3.36, 6.221], [9.695, 9.738, 10.508], [2.375, 9.028, 16.41], [7.892, 8.933, 8.577], [1.942, 10.211, 11.501], [4.562, 0.267, 6.65], [6.863, 2.815, 7.715], [6.927, 6.667, 11.687], [8.928, 3.129, 11.263], [2.467, 3.77, 16.149], [6.508, 7.277, 10.201], [1.737, 2.535, 6.316], [1.404, 1.349, 7.392], [3.181, 6.99, 6.895], [0.104, 6.762, 9.85], [0.522, 5.616, 8.724], [4.098, 9.515, 7.516], [9.97, 7.191, 12.663], [4.138, 9.356, 12.993], [2.936, 9.624, 8.668], [5.341, 8.984, 8.405], [10.031, 4.957, 6.346], [0.001, 8.76, 12.701], [1.696, 6.51, 6.494], [0.282, 10.028, 11.725], [3.62, 8.421, 10.74], [3.11, 6.85, 13.099], [3.284, 7.019, 8.53], [5.412, 4.876, 8.401], [3.548, 9.831, 11.556], [0.379, 1.874, 9.89], [3.374, 1.6, 14.923], [1.871, 3.975, 7.084], [4.248, 4.193, 14.38], [6.883, 3.196, 6.12], [10.477, 2.404, 11.415], [7.5, 8.791, 17.008], [3.531, 8.483, 6.393], [10.298, 0.988, 12.269], [0.426, 2.668, 5.36], [4.356, 7.718, 13.407], [5.512, 3.273, 8.515], [0.095, 1.511, 8.348], [9.044, 6.82, 9.578], [7.086, 4.972, 11.494], [0.99, 3.404, 12.013], [7.979, 3.818, 13.773], [6.562, 4.777, 5.991], [4.721, 0.457, 11.126], [6.653, 2.161, 12.157], [8.565, 10.146, 9.414], [9.449, 0.382, 8.25], [4.343, 6.039, 6.315], [8.344, 2.953, 5.512], [6.086, 1.35, 10.838], [5.609, 2.646, 9.964], [5.76, 7.11, 12.704], [0.892, 5.282, 7.186], [4.426, 1.811, 6.273], [4.299, 2.592, 7.696], [5.72, 2.302, 5.425], [7.409, 1.803, 24.21], [0.355, 8.72, 20.434], [2.156, 0.659, 24.629], [10.28, 5.855, 19.3], [3.908, 1.81, 24.21], [4.817, 1.535, 19.57], [7.475, 8.562, 20.312], [2.153, 5.913, 24.637], [0.406, 3.063, 22.631], [9.156, 8.353, 24.579], [5.654, 9.616, 20.969], [0.72, 6.419, 17.471], [3.889, 10.368, 20.32], [5.661, 0.659, 24.633], [7.36, 9.788, 15.726], [9.931, 1.94, 19.364], [2.144, 9.61, 21.028], [8.915, 2.976, 18.026], [8.919, 8.001, 16.812], [0.404, 5.588, 22.823], [3.904, 7.063, 24.207], [4.234, 8.548, 17.043], [9.157, 9.721, 23.1], [3.91, 3.242, 20.439], [7.34, 4.843, 20.129], [3.828, 8.915, 19.005], [0.753, 2.823, 20.507], [0.842, 4.122, 18.87], [9.154, 5.911, 24.64], [0.406, 1.806, 24.21], [5.658, 9.724, 23.104], [7.762, 1.607, 17.07], [5.656, 5.915, 24.636], [0.083, 10.314, 15.939], [9.754, 3.335, 16.272], [3.671, 6.48, 17.084], [7.409, 0.338, 22.812], [5.656, 3.101, 24.584], [9.157, 3.098, 24.592], [2.155, 9.727, 23.101], [2.153, 8.354, 24.573], [0.405, 8.314, 22.62], [7.407, 7.06, 24.209], [0.405, 0.341, 22.814], [9.156, 4.47, 23.118], [7.416, 3.061, 22.631], [5.652, 8.355, 24.579], [5.55, 4.334, 21.011], [3.907, 8.315, 22.621], [0.537, 9.309, 18.568], [0.372, 8.499, 16.848], [1.337, 6.923, 20.147], [8.608, 5.03, 18.405], [5.924, 1.655, 17.819], [4.764, 7.971, 14.964], [7.411, 8.31, 22.623], [3.905, 5.587, 22.824], [4.932, 0.023, 17.017], [3.91, 0.341, 22.817], [5.656, 4.475, 23.115], [2.158, 3.1, 24.584], [10.352, 6.409, 14.006], [9.12, 9.654, 21.024], [6.974, 3.187, 18.929], [0.404, 7.062, 24.206], [9.27, 4.577, 20.876], [2.322, 5.059, 17.607], [9.155, 0.654, 24.63], [9.241, 7.424, 19.947], [7.408, 5.587, 22.823], [2.153, 4.474, 23.113], [3.908, 3.063, 22.628], [8.413, 4.739, 9.317], [3.688, 6.876, 20.474], [8.892, 0.955, 15.12], [5.022, 2.855, 16.548], [1.948, 4.922, 13.475], [5.487, 5.799, 15.784], [6.688, 6.718, 20.054], [2.218, 4.256, 21.072], [2.41, 1.711, 20.36], [8.866, 5.21, 15.395], [1.976, 0.805, 16.727], [3.683, 4.357, 18.849], [0.28, 6.409, 11.433], [5.403, 0.225, 14.602], [6.194, 7.797, 17.098], [7.46, 9.471, 18.527]]}, "structure_after_r2SCAN": {"cell_angstrom": [10.5, 10.5, 30.0], "elements": "O O O O O Si Si O Si Si Si Si O O O O O O Si O O O Si O Si Si O Si Si O O O O O O Si O O O O Si O O O O Si Si Si O O O Si Si Si O O O O O O O Si O O O Si O O Si Si O O Hf Hf O Hf Hf O Hf O O O O O Hf O O O O Hf O O Hf Hf Hf Hf Hf O Hf O O Hf Hf O O O O O O O O Hf O O Hf O Hf O O O O O Hf O O Hf O O O O O Hf O O O O Hf O Hf O O O Hf O Pb Pb Pb O Sr Pb O O O Pb Pb O O Sr O O", "tags": "1110001010101101001111000100110001011100111010110101001111011100011100002121211222111211111221211111222121112222222222212111111221222111211212221111111111111111", "positions_angstrom": [[7.314, 0.508, 10.117], [1.126, 8.006, 9.621], [8.358, 7.176, 12.301], [3.056, 2.138, 5.482], [9.836, 2.84, 7.775], [6.588, 8.017, 8.732], [7.697, 3.537, 12.283], [6.633, 6.939, 7.528], [2.707, 8.226, 9.456], [5.746, 5.693, 7.04], [3.894, 3.011, 15.4], [9.728, 3.36, 6.221], [9.707, 9.736, 10.503], [2.45, 8.963, 16.416], [7.892, 8.933, 8.577], [1.965, 10.195, 11.518], [4.562, 0.267, 6.65], [6.863, 2.815, 7.715], [6.939, 6.659, 11.688], [8.978, 3.139, 11.258], [2.577, 3.724, 16.154], [6.524, 7.262, 10.191], [1.737, 2.535, 6.316], [1.404, 1.349, 7.392], [3.181, 6.99, 6.895], [0.106, 6.764, 9.848], [0.522, 5.616, 8.724], [4.098, 9.515, 7.516], [9.98, 7.161, 12.668], [4.162, 9.302, 13.01], [2.936, 9.624, 8.668], [5.341, 8.984, 8.405], [10.031, 4.957, 6.346], [0.015, 8.732, 12.682], [1.696, 6.51, 6.494], [0.299, 10.012, 11.73], [3.649, 8.43, 10.731], [3.105, 6.818, 13.059], [3.284, 7.019, 8.53], [5.412, 4.876, 8.401], [3.575, 9.814, 11.592], [0.402, 1.875, 9.881], [3.422, 1.547, 14.893], [1.871, 3.975, 7.084], [4.315, 4.135, 14.341], [6.883, 3.196, 6.12], [10.517, 2.398, 11.417], [7.578, 8.698, 17.026], [3.531, 8.483, 6.393], [10.318, 0.978, 12.256], [0.426, 2.668, 5.36], [4.359, 7.657, 13.423], [5.512, 3.273, 8.515], [0.095, 1.511, 8.348], [9.052, 6.838, 9.544], [7.128, 4.967, 11.472], [1.047, 3.378, 12.02], [8.05, 3.844, 13.764], [6.562, 4.777, 5.991], [4.752, 0.444, 11.16], [6.699, 2.182, 12.136], [8.57, 10.143, 9.419], [9.449, 0.382, 8.25], [4.343, 6.039, 6.315], [8.344, 2.953, 5.512], [6.098, 1.354, 10.852], [5.605, 2.629, 9.954], [5.758, 7.078, 12.685], [0.892, 5.282, 7.186], [4.426, 1.811, 6.273], [4.299, 2.592, 7.696], [5.72, 2.302, 5.425], [7.515, 1.693, 24.239], [0.459, 8.613, 20.478], [2.262, 0.55, 24.659], [10.373, 5.764, 19.333], [4.014, 1.7, 24.239], [4.906, 1.449, 19.59], [7.574, 8.478, 20.355], [2.259, 5.803, 24.667], [0.512, 2.953, 22.66], [9.262, 8.243, 24.608], [5.755, 9.523, 20.996], [0.802, 6.34, 17.483], [3.982, 10.298, 20.378], [5.767, 0.55, 24.662], [7.437, 9.684, 15.732], [10.024, 1.859, 19.401], [2.244, 9.503, 21.056], [8.989, 2.877, 18.076], [8.999, 7.908, 16.827], [0.51, 5.479, 22.852], [4.01, 6.953, 24.237], [4.281, 8.482, 17.12], [9.263, 9.611, 23.13], [4.013, 3.152, 20.467], [7.431, 4.77, 20.168], [3.915, 8.843, 19.052], [0.853, 2.732, 20.543], [0.943, 4.034, 18.89], [9.26, 5.801, 24.67], [0.511, 1.696, 24.24], [5.764, 9.614, 23.134], [7.836, 1.492, 17.127], [5.762, 5.806, 24.666], [0.142, 10.232, 15.959], [9.809, 3.223, 16.301], [3.751, 6.419, 17.165], [7.515, 0.228, 22.842], [5.762, 2.992, 24.614], [9.263, 2.988, 24.622], [2.261, 9.617, 23.13], [2.259, 8.244, 24.602], [0.511, 8.205, 22.65], [7.513, 6.95, 24.239], [0.511, 0.232, 22.844], [9.262, 4.36, 23.147], [7.522, 2.951, 22.661], [5.758, 8.246, 24.608], [5.648, 4.244, 21.035], [4.013, 8.205, 22.65], [0.618, 9.232, 18.605], [0.452, 8.41, 16.904], [1.443, 6.828, 20.143], [8.69, 4.942, 18.426], [5.984, 1.611, 17.842], [4.777, 7.875, 14.973], [7.517, 8.2, 22.652], [4.011, 5.478, 22.854], [4.998, -0.047, 17.046], [4.016, 0.231, 22.846], [5.762, 4.366, 23.144], [2.264, 2.991, 24.614], [10.367, 6.374, 13.996], [9.226, 9.559, 21.047], [7.043, 3.116, 18.947], [0.51, 6.952, 24.236], [9.379, 4.483, 20.893], [2.413, 4.963, 17.656], [9.261, 0.545, 24.66], [9.328, 7.312, 19.997], [7.514, 5.477, 22.853], [2.259, 4.364, 23.143], [4.014, 2.953, 22.657], [8.399, 4.76, 9.351], [3.827, 6.802, 20.528], [8.946, 0.868, 15.171], [5.131, 2.762, 16.48], [1.99, 4.872, 13.554], [5.553, 5.752, 15.853], [6.759, 6.639, 20.088], [2.324, 4.159, 21.089], [2.503, 1.613, 20.403], [8.956, 5.145, 15.503], [2.025, 0.741, 16.726], [3.793, 4.213, 18.837], [0.257, 6.379, 11.417], [5.446, 0.126, 14.672], [6.254, 7.721, 17.075], [7.539, 9.348, 18.548]]}, "run_times": ["melt and quench of 2 cells with the learned potential PET-MAD, 64 runs (160 atoms): 2,044 to 4,398 s each on 4 vCPUs (AMD EPYC, Intel Xeon).", "r²SCAN relaxation, 128 runs (160 atoms): 132 to 1,260 s each on 16 vCPUs (AMD EPYC, Intel Xeon).", "HSE06 single point, 4 runs (160 atoms): 402 to 963 s each on 16 vCPUs (AMD EPYC, Intel Xeon)."]}